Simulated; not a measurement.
{"formula": "NbO(AsO4)", "space_group": "P4/n", "property": "point defect", "of": {"defect": "Nb on As's site"}, "method": {"name": "r²SCAN supercell at one k-point, searched from several starting structures in PBEsol, relaxed in VASP, given its energies by single points in our DFT code, corrected for its size, and set against HSE06's band edges", "program": "VASP 6.6.1 for the supercells' structures, with our DFT code for their energies, our DFT code for the band edges and the permittivity, and pydefect 0.10.1 for the correction", "known_error": "This sort of defect wasn't checked systematically, but donors' levels deeper than 0.1 eV were 0.4 eV from measured ones on average, and anion vacancies' 0.6 eV; formation energies were 0.5 eV off for Schottky and Frenkel pairs, nearly all in halides, and a like calculation of neutral oxygen vacancies was 0.8 eV off. All those tests but the oxygen vacancies' had VASP's energies for the supercells, and not our DFT code's. The cells weren't relaxed again in our DFT code, which would usually change the energies only slightly."}, "notes": ["Charges from +4 to −2 were calculated, in a supercell of 84 atoms whose images lie 10.1 Å apart. There, at one mean-value k-point, away from Γ, VASP relaxed 24 defect structures with PBEsol, and then, with r²SCAN, the best at each charge that the defect held. A relaxation stops, often at its first step in the second functional, once it is predicted to gain under 4 meV more in the first or 8 meV in the second, and that gain is counted. One that runs out of steps may have up to 50 meV left. The size correction (after Kumagai and Oba) uses a static permittivity of 7.8 to 16.2 by axis.", "Where Nb has a partly filled d or f shell, its levels are less sure, since r²SCAN misplaces such a shell.", "An electron that might trap itself beside it wasn't sought. Only the nearest neighbours are listed, so longer bonds may be left out. In such a compound of Nb, HSE06's gap may be too wide as well as too narrow, and the levels' depths err with it. The edges' error also passes into the formation energies of charged states, and of those with a shallow or localised carrier.", "The remaining notes are on the crystal's structure and ground state.", "In a wide-gap oxide of Ti, V, Nb, Ta, Mo or W, the gap in r²SCAN is typically 0 to 15% below the measured edge of absorption, by our tests."], "caution": "Some of these results are doubtful; see the notes after them.", "values": {"host_band_gap_eV": 4.83, "stable_charges": null, "transition_levels": [{"charges": "+3/+2", "above_valence_band_eV": null, "below_conduction_band_eV": null}, {"charges": "+2/0", "above_valence_band_eV": null, "below_conduction_band_eV": null}], "formation_energy_with_fermi_level_at_valence_band_top_eV": {"+3": null, "+2": null, "0": 0.63}, "formation_energy_with_fermi_level_in_mid_gap_eV": 0.63, "growth_for_these_energies": {"favours_the_defect": "most", "chemical_potentials_from_elements_at_0_K_eV": {"Nb": -6.54, "As": -0.98}, "in_equilibrium_with": ["solid Nb₉O₂₁(AsO₄) from the Materials Project"]}, "opposite_growth": {"chemical_potentials_from_elements_at_0_K_eV": {"Nb": -7.77, "As": -1.51}, "in_equilibrium_with": ["O₂ gas at 1000 K and 1 bar", "solid AsO₂ from the Materials Project"], "adds_to_formation_energy_eV": 0.7}, "unpaired_electrons": {"+3": null, "+2": 0, "0": 0}}, "structure": {"origin_choice": 2, "cell": {"a": 6.569, "c": 4.083}, "sites": [["Nb", "2c", 0.25, 0.25, 0.2932], ["As", "2a", 0.25, 0.75, 0], ["O", "2c", 0.25, 0.25, 0.7257], ["O", "8g", 0.0464, 0.6974, 0.7675]], "relaxed_in": "r²SCAN", "starting_structure": "a calculated one, made by putting other elements into a structure from the Materials Project or the Crystallography Open Database and relaxing it with the learned potential PET-OMat"}, "ground_state": {"method": "r²SCAN", "program": "our DFT code", "energy_above_hull_meV_per_atom": 0, "magnetic_order": "none"}, "notes_on_the_results": {"notes": ["Aligned by the mean electrostatic potential, HSE06's valence-band top lies 0.76 eV below r²SCAN's, and its conduction-band bottom 0.46 eV above r²SCAN's, whose gap is 3.61 eV with the supercell's settings. Unless it is said below, a deep level stays put while those edges move, so its depth changes by that edge's shift.", "The formation energies and levels are from single points in our DFT code with r²SCAN, at the same k-point, on the structures that VASP relaxed: the perfect cell's and the defect's at charges of +4, +3, +2 and 0, and also as the trapped hole distorts it. The elements' energies are our DFT code's too, as the chemical potentials are. The structures, the spins, the orbitals that decide which states count and the relaxation that follows a capture are VASP's. So are r²SCAN's own gap and band edges above.", "At a charge of 0, it has 4 O at 1.85 Å, where As had 4 O at 1.68 Å. At a charge of +3, with one unpaired electron and 89% of the atoms' spin on two O, it has 4 O at 1.82 to 2.14 Å, where As had 4 O at 1.68 Å (of which 1 O is now 2.24 Å away), and lies 1.4 Å off the site, and one O atom has moved 1.3 Å off its site, and two O have formed a bond of 1.34 Å.", "The closed shell at a charge of +2 came out unstable beside a stable open one, from whose structure it wasn't started. So a lower form or spin of it may have been missed, and its energy and levels aren't settled.", "These numbers aren't settled, and are only for information. With the Fermi level at the valence-band top, the formation energy came out at −1.27 eV at a charge of +2.", "With the Fermi level at the valence-band top, the formation energy is −0.01 eV at a charge of +1. By these runs that charge is never stable.", "O₂ is taken as no richer than at 1000 K and 1 bar, and all else is at 0 K. With the Fermi level near enough to the valence-band top its energy is below zero, so it would form until it had pushed the Fermi level back.", "With two or more holes, this defect may have a lower structure than the search found, since the atoms around it can then bond or move in more ways than were tried. So the values that this is likeliest to change aren't given, and the others are for the structures that were found."]}, "run_times": {"this_property": ["Our DFT code, r²SCAN single point, 7 runs: from 6 s (14 atoms, 48 k-points) to 2.1 min (84 atoms, 1 k-point, spin-polarised, charged cell) on 4 vCPUs, summing to 7.6 min.", "Our DFT code, HSE06 single point with band energies (14 atoms, 45 k-points, bands at 2 k-points): 24 s on 16 vCPUs (Intel Xeon).", "Our DFT code, r²SCAN single point with band energies (14 atoms, 128 k-points, bands at 4 k-points): 11 s on 4 vCPUs (Intel Xeon).", "Our DFT code, r²SCAN DFPT Γ-point phonons, permittivity and Born charges with their ground state (14 atoms, 48 k-points, further k-points of its own for the field's response): 87 s on 4 vCPUs (AMD EPYC).", "pydefect, finite-size charge corrections, 29 runs: 2 to 4 s each on 4 vCPUs, summing to 73 s.", "Our DFT code, r²SCAN single point with band energies (14 atoms, 128 k-points, bands at 16 k-points): 25 s on 4 vCPUs (Intel Xeon).", "Its runs, timed or not, include those on the perfect crystal, and any on an element, but not those behind its hull of competing phases."]}}